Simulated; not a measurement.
{"formula": "Y6Mg23Ru", "space_group": "Fm-3m", "property": "Mössbauer parameters", "of": {"nucleus": "99Ru"}, "method": {"name": "r²SCAN", "program": "dft", "known_error": "In our tests its isomer shifts missed 11 measured ones by 0.06 mm/s on average, of a range of 1.9."}, "notes": ["The parameters are for atoms at rest. Velocities are for the γ ray of 89.4 keV.", "The isomer shift is against Ru metal, from the density at the nucleus by a straight line that is fitted to the measured shifts of 11 sites. Four of those are complex ions, which we calculated in salts of our own choice."], "values": {"sites": {"Ru": {"isomer_shift_mm_per_s": 0.48, "quadrupole_coupling_mm_per_s": 0}}}, "structure": {"cell": {"a": 14.297}, "sites": [["Y", "24e", 0.3078, 0, 0], ["Mg", "4a", 0, 0, 0], ["Mg", "24d", 0, 0.25, 0.25], ["Mg", "32f", 0.1203, 0.1203, 0.1203], ["Mg", "32f", 0.33, 0.33, 0.33], ["Ru", "4b", 0.5, 0.5, 0.5]], "relaxed_in": "r²SCAN", "starting_structure": "a guess, made by putting other elements into another crystal's structure, and relaxing or resizing it with learned potentials"}, "ground_state": {"method": "r²SCAN", "program": "dft", "energy_above_hull_meV_per_atom": 0, "magnetic_order": "none"}, "notes_on_the_results": {"notes": ["By Löwdin's projections, Ru's d orbitals hold 7.62 electrons. These counts move charge from anions to cations, so they compare only between sites with like neighbours, and to about 0.03 electron."]}, "run_times": {"this_property": ["r²SCAN single point with electric field gradients (30 atoms, 5×5×5 k-mesh): 6 s on 16 vCPUs (AMD EPYC).", "r²SCAN single point with electric field gradients (30 atoms, 4×4×4 k-mesh): 13 s on 4 vCPUs (AMD EPYC).", "r²SCAN single point (30 atoms, 5×5×5 k-mesh): 11 s on 16 vCPUs (AMD EPYC).", "Together these used 5.4 vCPU-minutes."]}}